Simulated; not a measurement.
{"subject": "Diffusion of Au along the Σ9 (114)[1-10] symmetric tilt boundary of Mo (bcc)", "series": ["Solutes and the host's own atoms diffusing along the Σ9 (114)[1-10] symmetric tilt boundary of Mo (bcc), in which the moving element changes", "Diffusion of Au along grain boundaries of Mo (bcc), in which the boundary changes", "Diffusion of Au along the Σ9 (114)[1-10] symmetric tilt boundary of metals, in which the host changes"], "method": "Plane-wave PAW r²SCAN, at a cutoff of 450 eV, with no spin–orbit coupling, zero-point energy, tunnelling or entropy. The periodic cell has 144 sites and one defect, 8.9 Å from its images. Its size is fixed, as are the atoms at its second boundary, 13.6 Å away. The perfect crystal's cell has 128 sites, and meshes that are about as dense. A learned potential proposed the defect's forms and the hops between them, some of several atoms at once, within about 4.5 Å of the boundary. An optimiser of ours then relaxed on r²SCAN's forces the forms that might be lowest, and the forms and saddles of the lowest routes, aiming at 0.03 eV/Å, on 5 k-points and with a Gaussian smearing of 0.25 eV. Those runs had no spin. It passed by those of the host's hops that the potential, corrected by the case's DFT results, put about 0.3 eV or more under their route's top. Hops in which atoms pass from site to site in a ring round the cell were left out. Each relaxed hop was traced from end to end, in steps that move no atom by more than about 1 Å, so a short one may have no points but its ends and its top. No frequencies were calculated. Each energy is a single point on 24 k-points, with a search for lower electronic states, extrapolated from a smearing of 0.15 eV. There the program solves a few k-points and interpolates to the rest, and the search's trials take a coarser mesh. The other methods are such single points on r²SCAN's deciding structures, on 24 k-points, scaled to their own volume of Mo: PBEsol (330 eV, lengths × 0.9932) and RPBE (330 eV, lengths × 1.008). Lengths, charges and moments are r²SCAN's. A route is a chain of hops that carries Au on without end, at least partly along the named direction, and its migration barrier is its highest point over that defect's lowest form. A guest and its vacancy or extra atom travel together, within about half the cell's width, so routes on which they part are left out. Each activation energy counts from the lowest state in its own cell, so where the boundary binds the mover it can have a higher one than the crystal and still carry more. An activation energy adds the cost of forming that defect from the lowest state of Au in the same cell, with the host's atoms taken from or given to the perfect crystal.", "known_errors": "In random cases without a gap, a second search, twice as hard and on another potential, changed the easiest direction's value by 0.03 eV on average (2% of the mean value), and by over 0.1 eV in 4 of 32, and the other direction's by 0.02 eV on average (1% of the mean value), and by over 0.1 eV in 3 of 32. In tests, mostly of metals' grain boundaries, a new search in a cell of about twice the area changed the easiest direction's value by 0.15 eV on average (8% of the mean value), and by over 0.1 eV in 7 of 12, and the other direction's by 0.13 eV on average (6% of the mean value), and by over 0.1 eV in 3 of 11. One ordered boundary or interface at 0 K isn't a real one, which is more disordered and has many routes.", "lab_check": "This sort missed its lab check, of activation energies in metals. Differences between guests in one metal were off by 0.41 eV, or 148% of their measured size. Differences between metals' self-diffusion were off by 0.50 eV, or 54% of their measured size. Most guests' measurements are of the triple product, which includes segregation, and were compared with the route's top over the guest in the perfect crystal. The median of three of our higher-energy boundaries stood for a polycrystal. Each was taken in its easiest direction, though a real polycrystal needs the harder ones too.", "clean_boundary": {"method": "r²SCAN", "crystal": "bcc", "sigma": 9, "disorientation_deg": 38.94, "energy_J_m2": 2.092, "excess_volume_A": 0.28, "work_of_separation_J_m2": 4.62, "roomiest_hole_radius_A": 2.16, "roomiest_hole_radius_in_the_bulk_A": 1.76, "repeat_in_coincidence_cells": 1, "found_by": "A search of 4,079 trials on interatomic potentials, ranked by the learned PET-MAD, varied the grains' slide, the boundary's number of atoms and its repeat, at the crystal's composition. r²SCAN relaxed the lowest candidates, and this is the lowest of those that ended soundly, or the simplest that ties with it."}, "doubts": ["Some of these results are doubtful; see the notes after them."], "in_the_perfect_crystal": [{"defect": "Au on a site", "searched": {"PET-MAD": {"starts": 5, "forms": 1}, "r²SCAN": {"forms": 1}}, "forms": [{"form": "A", "Au": {"neighbours_A": {"Mo": [2.8, 2.8, 2.8, 2.8, 2.8, 2.8, 2.8, 2.8, 3.11, 3.11, 3.11, 3.11, 3.11, 3.11]}, "next_atom_beyond_those_A": 4.46, "Voronoi_volume_A3": 16.3, "from_the_nearest_Mo_site_A": 0.0, "Bader_charge_e": -1.15}, "over_the_lowest_form_eV": {"r²SCAN": 0.0}}], "lowest_form_over_the_lowest_state_of_Au_here_eV": {"r²SCAN": 0.0, "PBEsol": 0.0, "RPBE": 0.0}}, {"defect": "Au in place of Mo, with one Mo vacancy", "searched": {"PET-MAD": {"starts": 25, "forms": 6, "paths": 15}, "r²SCAN": {"forms": 2, "paths": 2}}, "forms": [{"form": "A", "Au": {"neighbours_A": {"Mo": [2.73, 2.73, 2.73, 2.85, 2.85, 2.86, 2.95, 2.95, 2.95, 3.01, 3.29, 3.29, 3.29]}, "next_atom_beyond_those_A": 4.22, "Voronoi_volume_A3": 18.1, "from_the_nearest_Mo_site_A": 0.28, "Bader_charge_e": -1.07}, "emptiest_Mo_site_before_it_was_emptied": {"neighbours_A": {"Mo": [2.73, 2.73, 2.73, 2.73, 2.73, 2.73, 2.73, 2.73, 3.15, 3.15, 3.15, 3.15, 3.15, 3.15]}, "next_atom_beyond_those_A": 4.46, "Voronoi_volume_A3": 15.6}, "nearest_atom_to_that_site_now_A": 2.45, "Au_to_that_A": 2.45, "over_the_lowest_form_eV": {"r²SCAN": 0.0}}, {"form": "B", "Au": {"neighbours_A": {"Mo": [2.79, 2.8, 2.8, 2.8, 2.8, 2.8, 2.81, 2.81, 3.09, 3.09, 3.09, 3.1, 3.13, 3.13]}, "next_atom_beyond_those_A": 4.44, "Voronoi_volume_A3": 16.4, "from_the_nearest_Mo_site_A": 0.03, "Bader_charge_e": -1.14}, "emptiest_Mo_site_before_it_was_emptied": {"neighbours_A": {"Mo": [2.73, 2.73, 2.73, 2.73, 2.73, 2.73, 2.73, 2.73, 3.15, 3.15, 3.15, 3.15, 3.15, 3.15]}, "next_atom_beyond_those_A": 4.46, "Voronoi_volume_A3": 15.6}, "nearest_atom_to_that_site_now_A": 2.68, "Au_to_that_A": 4.43, "over_the_lowest_form_eV": {"r²SCAN": 0.69}}], "lowest_form_over_the_lowest_state_of_Au_here_eV": {"r²SCAN": 2.37, "PBEsol": 2.31, "RPBE": 2.1}, "main_hops": [{"hop": 1, "between_forms": ["A", "A"], "atoms_that_move_A": [["Au", 2.17]], "Au_at_the_top": {"neighbours_A": {"Mo": [2.7, 2.7, 2.7, 2.7, 2.7, 2.7]}, "next_atom_beyond_those_A": 3.37, "Voronoi_volume_A3": 19.7, "Bader_charge_e": -0.93}, "top_over_its_two_ends_eV": {"r²SCAN": [0.65, 0.65]}, "top_over_the_lowest_form_eV": {"r²SCAN": 0.65}}, {"hop": 2, "between_forms": ["A", "B"], "atoms_that_move_A": [["Mo", 2.68]], "Mo_at_the_top": {"neighbours_A": {"Mo": [2.64, 2.64, 2.64, 2.72, 2.72, 2.81, 3.15, 3.15], "Au": [2.93]}, "next_atom_beyond_those_A": 3.61, "Voronoi_volume_A3": 18.9, "Bader_charge_e": 0.18}, "top_over_its_two_ends_eV": {"r²SCAN": [1.45, 0.76]}, "top_over_the_lowest_form_eV": {"r²SCAN": 1.45}}], "lowest_route_in_any_direction": {"hops_in_a_repeat": 7, "repeat_A": 2.74, "highest_hop": 2, "migration_barrier_eV": {"r²SCAN": 1.45, "PBEsol": 1.35, "RPBE": 1.3}}}, {"defect": "Au as an interstitial, or on a site beside an interstitial Mo atom", "not_calculated": "The learned potential put this defect's forms, and any routes that it found, over 1 eV above another's."}], "at_the_boundary": [{"defect": "Au on a site", "searched": {"PET-MAD": {"starts": 28, "forms": 13}, "r²SCAN": {"forms": 3}}, "forms": [{"form": "A", "Au": {"height_A": 0.06, "neighbours_A": {"Mo": [2.78, 2.94, 2.98, 3.01, 3.02, 3.07, 3.07, 3.09, 3.09, 3.12, 3.23, 3.31, 3.31, 3.39, 3.39, 3.6, 3.67]}, "next_atom_beyond_those_A": 4.46, "Voronoi_volume_A3": 19.9, "from_the_nearest_Mo_site_A": 0.25, "Bader_charge_e": -0.85}, "over_the_lowest_form_eV": {"r²SCAN": 0.0}}], "lowest_form_over_the_lowest_state_of_Au_here_eV": {"r²SCAN": 0.0, "PBEsol": 0.0, "RPBE": 0.0}}, {"defect": "Au in place of Mo, with one Mo vacancy", "searched": {"PET-MAD": {"starts": 284, "forms": 279, "paths": 426}, "r²SCAN": {"forms": 22, "paths": 14, "further_tops_looked_at": 10}}, "forms": [{"form": "A", "Au": {"height_A": 0.11, "neighbours_A": {"Mo": [2.99, 3.05, 3.06, 3.06, 3.13, 3.13, 3.13, 3.14, 3.14, 3.17, 3.17, 3.17, 3.17, 3.25]}, "next_atom_beyond_those_A": 3.68, "Voronoi_volume_A3": 21.2, "from_the_nearest_Mo_site_A": 0.29, "Bader_charge_e": -0.84}, "emptiest_Mo_site_before_it_was_emptied": {"height_A": 0.08, "neighbours_A": {"Mo": [2.55, 2.6, 2.64, 2.67, 2.67, 2.67, 2.67, 2.96, 2.97, 3.07, 3.07]}, "next_atom_beyond_those_A": 4.21, "Voronoi_volume_A3": 15.1}, "nearest_atom_to_that_site_now_A": 2.18, "Au_to_that_A": 2.41, "over_the_lowest_form_eV": {"r²SCAN": 0.0}}, {"form": "B", "Au": {"height_A": 1.4, "neighbours_A": {"Mo": [2.8, 2.8, 2.86, 2.88, 2.9, 2.95, 2.95, 2.96, 2.96]}, "next_atom_beyond_those_A": 3.51, "Voronoi_volume_A3": 20.0, "from_the_nearest_Mo_site_A": 1.37, "Bader_charge_e": -0.96}, "emptiest_Mo_site_before_it_was_emptied": {"height_A": 1.47, "neighbours_A": {"Mo": [2.63, 2.64, 2.67, 2.67, 2.68, 2.68, 2.73, 2.85, 3.07, 3.17, 3.17, 3.29, 3.29]}, "next_atom_beyond_those_A": 4.32, "Voronoi_volume_A3": 15.7}, "nearest_atom_to_that_site_now_A": 1.39, "Au_to_that_A": 1.39, "over_the_lowest_form_eV": {"r²SCAN": 0.19}}, {"form": "C", "Au": {"height_A": 1.41, "neighbours_A": {"Mo": [2.62, 2.66, 2.67, 2.75, 2.76, 2.85, 2.87, 2.91, 3.09, 3.16, 3.28]}, "next_atom_beyond_those_A": 3.69, "Voronoi_volume_A3": 17.4, "from_the_nearest_Mo_site_A": 0.19, "Bader_charge_e": -1.21}, "emptiest_Mo_site_before_it_was_emptied": {"height_A": 0.08, "neighbours_A": {"Mo": [2.55, 2.6, 2.64, 2.67, 2.67, 2.67, 2.67, 2.96, 2.97, 3.07, 3.07]}, "next_atom_beyond_those_A": 4.21, "Voronoi_volume_A3": 15.1}, "nearest_atom_to_that_site_now_A": 2.29, "Au_to_that_A": 2.5, "over_the_lowest_form_eV": {"r²SCAN": 0.46}}, {"form": "D", "Au": {"height_A": 0.33, "neighbours_A": {"Mo": [2.65, 2.66, 2.66, 2.76, 2.8, 2.81, 2.81, 2.91, 2.96, 2.96, 3.14]}, "next_atom_beyond_those_A": 3.95, "Voronoi_volume_A3": 16.5, "from_the_nearest_Mo_site_A": 0.3, "Bader_charge_e": -1.28}, "emptiest_Mo_site_before_it_was_emptied": {"height_A": 1.47, "neighbours_A": {"Mo": [2.63, 2.64, 2.67, 2.67, 2.68, 2.68, 2.73, 2.85, 3.07, 3.17, 3.17, 3.29, 3.29]}, "next_atom_beyond_those_A": 4.32, "Voronoi_volume_A3": 15.7}, "nearest_atom_to_that_site_now_A": 1.5, "Au_to_that_A": 4.21, "host_atoms_well_off_their_sites": 1, "over_the_lowest_form_eV": {"r²SCAN": 0.46}}, {"form": "E", "Au": {"height_A": 0.07, "neighbours_A": {"Mo": [2.6, 2.66, 2.69, 2.7, 2.7, 2.72, 2.79, 2.87, 2.88, 3.02, 3.04]}, "next_atom_beyond_those_A": 4.17, "Voronoi_volume_A3": 15.6, "from_the_nearest_Mo_site_A": 0.06, "Bader_charge_e": -1.35}, "emptiest_Mo_site_before_it_was_emptied": {"height_A": 0.08, "neighbours_A": {"Mo": [2.55, 2.6, 2.64, 2.67, 2.67, 2.67, 2.67, 2.96, 2.97, 3.07, 3.07]}, "next_atom_beyond_those_A": 4.21, "Voronoi_volume_A3": 15.1}, "nearest_atom_to_that_site_now_A": 2.18, "Au_to_that_A": 5.18, "over_the_lowest_form_eV": {"r²SCAN": 0.62}}, {"form": "F", "Au": {"height_A": 0.21, "neighbours_A": {"Mo": [2.61, 2.62, 2.65, 2.73, 2.76, 2.79, 2.79, 2.96, 2.97, 3.1]}, "next_atom_beyond_those_A": 3.98, "Voronoi_volume_A3": 17.2, "from_the_nearest_Mo_site_A": 0.17, "Bader_charge_e": -1.3}, "emptiest_Mo_site_before_it_was_emptied": {"height_A": 1.47, "neighbours_A": {"Mo": [2.63, 2.64, 2.67, 2.67, 2.68, 2.68, 2.73, 2.85, 3.07, 3.17, 3.17, 3.29, 3.29]}, "next_atom_beyond_those_A": 4.32, "Voronoi_volume_A3": 15.7}, "nearest_atom_to_that_site_now_A": 2.44, "Au_to_that_A": 2.51, "over_the_lowest_form_eV": {"r²SCAN": 0.69}}, {"form": "G", "Au": {"height_A": 1.56, "neighbours_A": {"Mo": [2.58, 2.65, 2.67, 2.74, 2.74, 2.74, 2.75, 2.94, 2.98, 2.99]}, "next_atom_beyond_those_A": 3.67, "Voronoi_volume_A3": 16.5, "from_the_nearest_Mo_site_A": 0.18, "Bader_charge_e": -1.25}, "emptiest_Mo_site_before_it_was_emptied": {"height_A": 1.47, "neighbours_A": {"Mo": [2.63, 2.64, 2.67, 2.67, 2.68, 2.68, 2.73, 2.85, 3.07, 3.17, 3.17, 3.29, 3.29]}, "next_atom_beyond_those_A": 4.32, "Voronoi_volume_A3": 15.7}, "nearest_atom_to_that_site_now_A": 1.65, "Au_to_that_A": 5.09, "host_atoms_well_off_their_sites": 1, "over_the_lowest_form_eV": {"r²SCAN": 0.69}}, {"form": "H", "Au": {"height_A": 1.53, "neighbours_A": {"Mo": [2.62, 2.71, 2.71, 2.74, 2.75, 2.75, 2.78, 2.9, 2.98, 3.02, 3.02]}, "next_atom_beyond_those_A": 3.73, "Voronoi_volume_A3": 16.4, "from_the_nearest_Mo_site_A": 0.15, "Bader_charge_e": -1.26}, "emptiest_Mo_site_before_it_was_emptied": {"height_A": 0.08, "neighbours_A": {"Mo": [2.55, 2.6, 2.64, 2.67, 2.67, 2.67, 2.67, 2.96, 2.97, 3.07, 3.07]}, "next_atom_beyond_those_A": 4.21, "Voronoi_volume_A3": 15.1}, "nearest_atom_to_that_site_now_A": 2.26, "Au_to_that_A": 6.39, "over_the_lowest_form_eV": {"r²SCAN": 0.84}}, {"form": "I", "Au": {"height_A": 2.0, "neighbours_A": {"Mo": [2.63, 2.72, 2.76, 2.82, 2.87, 2.96, 2.97, 3.02, 3.11, 3.16, 3.19, 3.23, 3.27]}, "next_atom_beyond_those_A": 3.93, "Voronoi_volume_A3": 17.8, "from_the_nearest_Mo_site_A": 0.16, "Bader_charge_e": -1.08}, "emptiest_Mo_site_before_it_was_emptied": {"height_A": 0.08, "neighbours_A": {"Mo": [2.55, 2.6, 2.64, 2.67, 2.67, 2.67, 2.67, 2.96, 2.97, 3.07, 3.07]}, "next_atom_beyond_those_A": 4.21, "Voronoi_volume_A3": 15.1}, "nearest_atom_to_that_site_now_A": 2.14, "Au_to_that_A": 4.17, "over_the_lowest_form_eV": {"r²SCAN": 1.01}}], "lowest_form_over_the_lowest_state_of_Au_here_eV": {"r²SCAN": 1.32, "PBEsol": 1.32, "RPBE": 1.23}, "main_hops": [{"hop": 1, "between_forms": ["F", "C"], "atoms_that_move_A": [["Au", 2.34]], "Au_at_the_top": {"height_A": 0.74, "neighbours_A": {"Mo": [2.53, 2.59, 2.64, 2.82, 2.86, 3.07, 3.12, 3.16]}, "next_atom_beyond_those_A": 3.22, "Voronoi_volume_A3": 18.6, "Bader_charge_e": -1.12}, "top_over_its_two_ends_eV": {"r²SCAN": [0.62, 0.85]}, "top_over_the_lowest_form_eV": {"r²SCAN": 1.31}}, {"hop": 2, "between_forms": ["B", "I"], "atoms_that_move_A": [["Mo", 2.21], ["Au", 1.21]], "Au_at_the_top": {"height_A": 1.85, "neighbours_A": {"Mo": [2.68, 2.74, 2.8, 2.89, 2.93, 2.94, 2.99, 2.99, 3.1, 3.23, 3.35]}, "next_atom_beyond_those_A": 3.39, "Voronoi_volume_A3": 18.7, "Bader_charge_e": -0.98}, "top_over_its_two_ends_eV": {"r²SCAN": [1.32, 0.5]}, "top_over_the_lowest_form_eV": {"r²SCAN": 1.51}}, {"hop": 3, "between_forms": ["one that isn't listed", "one that isn't listed"], "atoms_that_move_A": [["Mo", 2.36], ["Mo", 1.27]], "Mo_at_the_top": {"height_A": 0.87, "neighbours_A": {"Mo": [2.42, 2.46, 2.59, 2.71, 2.87, 2.99]}, "next_atom_beyond_those_A": 3.1, "Voronoi_volume_A3": 17.8, "Bader_charge_e": -0.11}, "top_over_the_lowest_form_eV": {"r²SCAN": 1.79}}, {"hop": 4, "between_forms": ["G", "one that isn't listed"], "atoms_that_move_A": [["Mo", 2.32], ["Mo", 1.2]], "Mo_at_the_top": {"height_A": 0.85, "neighbours_A": {"Mo": [2.44, 2.47, 2.55, 2.69, 2.81, 3.06]}, "next_atom_beyond_those_A": 3.08, "Voronoi_volume_A3": 17.5, "Bader_charge_e": -0.11}, "top_over_the_lowest_form_eV": {"r²SCAN": 1.81}}, {"hop": 5, "between_forms": ["I", "one that isn't listed"], "atoms_that_move_A": [["Mo", 2.27], ["Mo", 1.12]], "Mo_at_the_top": {"height_A": 0.84, "neighbours_A": {"Mo": [2.41, 2.47, 2.63, 2.72, 2.87, 2.97]}, "next_atom_beyond_those_A": 3.14, "Voronoi_volume_A3": 17.8, "Bader_charge_e": -0.12}, "top_over_the_lowest_form_eV": {"r²SCAN": 1.84}}, {"hop": 6, "between_forms": ["D", "E"], "atoms_that_move_A": [["Mo", 2.37], ["Mo", 1.29]], "Mo_at_the_top": {"height_A": 0.85, "neighbours_A": {"Mo": [2.4, 2.46, 2.7, 2.72, 2.76, 2.87]}, "next_atom_beyond_those_A": 3.18, "Voronoi_volume_A3": 17.7, "Bader_charge_e": -0.08}, "top_over_its_two_ends_eV": {"r²SCAN": [1.38, 1.22]}, "top_over_the_lowest_form_eV": {"r²SCAN": 1.85}}, {"hop": 7, "between_forms": ["G", "H"], "atoms_that_move_A": [["Mo", 2.38], ["Mo", 1.26]], "Mo_at_the_top": {"height_A": 0.83, "neighbours_A": {"Mo": [2.41, 2.49, 2.61, 2.7, 2.8, 3.0]}, "next_atom_beyond_those_A": 3.16, "Voronoi_volume_A3": 17.9, "Bader_charge_e": -0.08}, "top_over_its_two_ends_eV": {"r²SCAN": [1.19, 1.04]}, "top_over_the_lowest_form_eV": {"r²SCAN": 1.89}}], "lowest_route_along_[1-10]": {"hops_in_a_repeat": 18, "repeat_A": {"[1-10]": 4.46, "[22-1]": 0.0}, "highest_hop": 6, "migration_barrier_eV": {"r²SCAN": 1.85, "PBEsol": 1.74, "RPBE": 1.85}}, "lowest_route_along_[22-1]": {"hops_in_a_repeat": 19, "repeat_A": {"[1-10]": 2.23, "[22-1]": 4.73}, "highest_hop": 7, "migration_barrier_eV": {"r²SCAN": 1.89, "PBEsol": 1.79, "RPBE": 1.87}}}, {"defect": "Au as an interstitial, or on a site beside an interstitial Mo atom", "searched": {"PET-MAD": {"starts": 197, "forms": 114, "paths": 1693}, "r²SCAN": {"forms": 38, "paths": 15, "further_tops_looked_at": 121}}, "forms": [{"form": "A", "Au": {"height_A": 0.1, "neighbours_A": {"Mo": [2.46, 2.58, 2.59, 2.63, 2.65, 2.65, 2.78]}, "next_atom_beyond_those_A": 3.3, "Voronoi_volume_A3": 16.3, "from_the_nearest_Mo_site_A": 1.28, "Bader_charge_e": -1.13}, "host_atoms_well_off_their_sites": 1, "over_the_lowest_form_eV": {"r²SCAN": 0.0}}, {"form": "B", "Au": {"height_A": 0.1, "neighbours_A": {"Mo": [2.46, 2.58, 2.59, 2.63, 2.64, 2.66, 2.78]}, "next_atom_beyond_those_A": 3.29, "Voronoi_volume_A3": 16.2, "from_the_nearest_Mo_site_A": 1.28, "Bader_charge_e": -1.13}, "host_atoms_well_off_their_sites": 1, "over_the_lowest_form_eV": {"r²SCAN": 0.02}}, {"form": "C", "Au": {"height_A": 0.1, "neighbours_A": {"Mo": [2.46, 2.59, 2.59, 2.64, 2.64, 2.66, 2.78]}, "next_atom_beyond_those_A": 3.29, "Voronoi_volume_A3": 16.3, "from_the_nearest_Mo_site_A": 1.28, "Bader_charge_e": -1.13}, "host_atoms_well_off_their_sites": 1, "over_the_lowest_form_eV": {"r²SCAN": 0.02}}, {"form": "D", "Au": {"height_A": 0.09, "neighbours_A": {"Mo": [2.45, 2.58, 2.59, 2.63, 2.65, 2.65, 2.78]}, "next_atom_beyond_those_A": 3.28, "Voronoi_volume_A3": 16.2, "from_the_nearest_Mo_site_A": 1.28, "Bader_charge_e": -1.13}, "host_atoms_well_off_their_sites": 1, "over_the_lowest_form_eV": {"r²SCAN": 0.03}}, {"form": "E", "Au": {"height_A": 0.1, "neighbours_A": {"Mo": [2.45, 2.58, 2.59, 2.63, 2.64, 2.66, 2.78]}, "next_atom_beyond_those_A": 3.3, "Voronoi_volume_A3": 16.2, "from_the_nearest_Mo_site_A": 1.27, "Bader_charge_e": -1.13}, "host_atoms_well_off_their_sites": 1, "over_the_lowest_form_eV": {"r²SCAN": 0.03}}, {"form": "F", "Au": {"height_A": 0.07, "neighbours_A": {"Mo": [2.78, 2.79, 2.82, 2.85, 2.86, 2.93, 3.04, 3.06, 3.09, 3.15, 3.23, 3.31, 3.43]}, "next_atom_beyond_those_A": 3.55, "Voronoi_volume_A3": 18.8, "from_the_nearest_Mo_site_A": 0.46, "Bader_charge_e": -0.91}, "Mo_atom_farthest_off_a_site": {"height_A": 0.44, "neighbours_A": {"Mo": [2.38, 2.47, 2.55, 2.67, 2.87, 2.92, 2.95, 2.98, 3.09, 3.12], "Au": [2.78]}, "next_atom_beyond_those_A": 3.73, "Voronoi_volume_A3": 15.4, "from_the_nearest_Mo_site_A": 1.4}, "Au_to_that_A": 2.78, "host_atoms_well_off_their_sites": 2, "over_the_lowest_form_eV": {"r²SCAN": 0.26}}, {"form": "G", "Au": {"height_A": 0.13, "neighbours_A": {"Mo": [2.83, 3.0, 3.04, 3.06, 3.08, 3.09, 3.09, 3.11, 3.12, 3.12, 3.2, 3.22, 3.31, 3.34, 3.35, 3.64, 3.72]}, "next_atom_beyond_those_A": 4.42, "Voronoi_volume_A3": 20.2, "from_the_nearest_Mo_site_A": 0.18, "Bader_charge_e": -0.84}, "Mo_atom_farthest_off_a_site": {"height_A": 0.99, "neighbours_A": {"Mo": [2.27, 2.47, 2.58, 2.6, 2.72, 2.72, 2.82]}, "next_atom_beyond_those_A": 3.07, "Voronoi_volume_A3": 15.2, "from_the_nearest_Mo_site_A": 1.29}, "Au_to_that_A": 5.3, "host_atoms_well_off_their_sites": 2, "over_the_lowest_form_eV": {"r²SCAN": 0.74}}, {"form": "H", "Au": {"height_A": 0.05, "neighbours_A": {"Mo": [2.63, 2.7, 2.72, 2.77, 2.77, 2.77, 2.77, 2.88, 3.03, 3.04, 3.1, 3.1]}, "next_atom_beyond_those_A": 4.23, "Voronoi_volume_A3": 16.1, "from_the_nearest_Mo_site_A": 0.12, "Bader_charge_e": -1.3}, "Mo_atom_farthest_off_a_site": {"height_A": 0.51, "neighbours_A": {"Mo": [2.41, 2.49, 2.54, 2.66, 2.66, 2.96, 2.96, 2.99, 3.06, 3.06], "Au": [2.88]}, "next_atom_beyond_those_A": 3.69, "Voronoi_volume_A3": 15.3, "from_the_nearest_Mo_site_A": 1.39}, "Au_to_that_A": 2.88, "host_atoms_well_off_their_sites": 2, "over_the_lowest_form_eV": {"r²SCAN": 0.76}}], "lowest_form_over_the_lowest_state_of_Au_here_eV": {"r²SCAN": 1.34, "PBEsol": 1.31, "RPBE": 1.3}, "main_hops": [{"hop": 1, "between_forms": ["A", "C"], "atoms_that_move_A": [["Au", 1.97], ["Mo", 1.1], ["Mo", 1.09]], "Au_at_the_top": {"height_A": 0.35, "neighbours_A": {"Mo": [2.49, 2.55, 2.65, 2.66, 2.67, 2.68, 2.77]}, "next_atom_beyond_those_A": 3.11, "Voronoi_volume_A3": 16.3, "Bader_charge_e": -1.21}, "top_over_its_two_ends_eV": {"r²SCAN": [0.53, 0.51]}, "top_over_the_lowest_form_eV": {"r²SCAN": 0.53}}, {"hop": 2, "between_forms": ["one that isn't listed", "G"], "atoms_that_move_A": [["Mo", 2.54], ["Mo", 0.81]], "Mo_at_the_top": {"height_A": 0.38, "neighbours_A": {"Mo": [2.37, 2.39, 2.42, 2.66, 2.67, 2.69, 2.72, 2.94, 2.94]}, "next_atom_beyond_those_A": 3.41, "Voronoi_volume_A3": 14.4, "Bader_charge_e": -0.21}, "top": "Its higher end, as no barrier was found between the two.", "top_over_the_lowest_form_eV": {"r²SCAN": 0.88}}, {"hop": 3, "between_forms": ["F", "G"], "atoms_that_move_A": [["Mo", 1.5], ["Mo", 1.5]], "Mo_at_the_top": {"height_A": 1.08, "neighbours_A": {"Mo": [2.45, 2.56, 2.7, 2.71, 2.73, 2.83, 2.84, 3.06, 3.15, 3.19], "Au": [2.98]}, "next_atom_beyond_those_A": 3.69, "Voronoi_volume_A3": 16.1, "Bader_charge_e": -0.03}, "top_over_its_two_ends_eV": {"r²SCAN": [0.64, 0.16]}, "top_over_the_lowest_form_eV": {"r²SCAN": 0.9}}, {"hop": 4, "between_forms": ["H", "E"], "atoms_that_move_A": [["Mo", 2.51], ["Au", 2.41], ["Mo", 1.79], ["Mo", 1.55], ["Mo", 1.23]], "Au_at_the_top": {"height_A": 0.13, "neighbours_A": {"Mo": [2.47, 2.47, 2.62, 2.79, 2.92, 2.95, 3.03]}, "next_atom_beyond_those_A": 3.18, "Voronoi_volume_A3": 17.3, "Bader_charge_e": -1.13}, "top_over_its_two_ends_eV": {"r²SCAN": [1.89, 2.61]}, "top_over_the_lowest_form_eV": {"r²SCAN": 2.65}}], "lowest_route_along_[1-10]": {"hops_in_a_repeat": 7, "repeat_A": {"[1-10]": 4.46, "[22-1]": 0.0}, "highest_hop": 3, "migration_barrier_eV": {"r²SCAN": 0.9, "PBEsol": 0.87, "RPBE": 0.82}}, "lowest_route_along_[22-1]": {"hops_in_a_repeat": 8, "repeat_A": {"[1-10]": 2.23, "[22-1]": 4.73}, "highest_hop": 4}}], "result": {"in the perfect crystal": {"carried_in_r²SCAN_by": "Au in place of Mo, with one Mo vacancy", "activation_energy_eV": {"r²SCAN": 3.82, "PBEsol": 3.65, "RPBE": 3.4}}, "along [1-10]": {"carried_in_r²SCAN_by": "Au as an interstitial, or on a site beside an interstitial Mo atom", "activation_energy_eV": {"r²SCAN": 2.24, "PBEsol": 2.18, "RPBE": 2.12}}, "along [22-1]": {"carried_in_r²SCAN_by": "Au in place of Mo, with one Mo vacancy", "activation_energy_eV": {"r²SCAN": 3.2, "PBEsol": 3.11, "RPBE": 3.1}}, "segregation_energy_eV_negative_if_bound": {"r²SCAN": -1.33, "PBEsol": -1.27, "RPBE": -1.31}, "easiest_top_over_the_lowest_state_in_the_perfect_crystal_eV": {"r²SCAN": 0.91, "PBEsol": 0.91, "RPBE": 0.81}, "easiest_direction_less_the_perfect_crystal_eV": {"r²SCAN": -1.58, "PBEsol": -1.47, "RPBE": -1.28}, "agreement": "The methods agree on the sign. In r²SCAN, PBEsol and RPBE the activation energy is lower along the boundary. They span 0.30 eV, or 19% of the largest.", "with_the_segregation_energy_counted": {"about": "That difference plus the segregation energy is the change in the activation energy of the flux of Au, while it's dilute and in equilibrium with the perfect crystal. A strongly bound one soon fills its sites, and then gains less.", "easiest_direction_less_the_perfect_crystal_eV": {"r²SCAN": -2.91, "PBEsol": -2.74, "RPBE": -2.59}, "agreement": "The methods agree on the sign. In r²SCAN, PBEsol and RPBE that flux has a lower activation energy along the boundary. They span 0.32 eV, or 11% of the largest."}, "log10_rates": {"about": "The common logarithm of (kT/h) exp(−E/kT), per second, with that activation energy as E. The prefactor is assumed, and entropies and correlation are left out, so it may be off by a few powers of ten.", "at_100_C": {"easiest direction": {"r²SCAN": -17.4, "PBEsol": -16.6, "RPBE": -15.7, "spread": 1.7}, "perfect crystal": {"r²SCAN": -38.7, "PBEsol": -36.4, "RPBE": -33.0, "spread": 5.7}}, "at_400_C": {"easiest direction": {"r²SCAN": -3.6, "PBEsol": -3.2, "RPBE": -2.7, "spread": 0.9}, "perfect crystal": {"r²SCAN": -15.5, "PBEsol": -14.2, "RPBE": -12.3, "spread": 3.2}}}}, "structures": {"of": "Au as an interstitial, or on a site beside an interstitial Mo atom, at the boundary, relaxed in r²SCAN", "cell_A": [[8.9117, 0.0, 0.0], [0.0, 9.4523, 0.0], [0.0, 0.0, 27.2938]], "boundary_at_z_A": 13.65, "symbols": "Mo Mo Mo Mo Mo Mo Mo Mo Mo Mo Mo Mo Mo Mo Mo Mo Mo Mo Mo Mo Mo Mo Mo Mo Mo Mo Mo Mo Mo Mo Mo Mo Mo Mo Mo Mo Mo Mo Mo Mo Mo Mo Mo Mo Mo Mo Mo Mo Mo Mo Mo Mo Mo Mo Mo Mo Mo Mo Mo Mo Mo Mo Mo Mo Mo Mo Mo Mo Mo Mo Mo Mo Mo Mo Mo Mo Mo Mo Mo Mo Mo Mo Mo Mo Mo Mo Mo Mo Mo Mo Mo Mo Mo Mo Mo Mo Mo Mo Mo Mo Mo Mo Mo Mo Mo Mo Mo Mo Mo Mo Mo Mo Mo Mo Mo Mo Mo Mo Mo Mo Mo Mo Mo Mo Mo Mo Mo Mo Mo Mo Mo Mo Mo Mo Mo Mo Mo Mo Mo Mo Mo Mo Mo Mo Au", "lowest_form_A": [[1.11, 3.7, 0.08], [1.11, 1.07, 0.3], [-1.11, 3.19, 1.47], [3.34, 0.53, 25.36], [-1.11, 3.08, 26.03], [5.57, 3.7, 0.08], [5.57, 1.07, 0.3], [3.34, 3.19, 1.47], [7.8, 0.53, 25.36], [3.34, 3.08, 26.03], [3.34, 8.43, 0.08], [3.34, 5.8, 0.3], [1.11, 7.92, 1.47], [5.57, 5.26, 25.36], [1.11, 7.8, 26.03], [7.8, 8.43, 0.08], [7.8, 5.8, 0.3], [5.57, 7.92, 1.47], [10.03, 5.26, 25.36], [5.57, 7.8, 26.03], [3.34, 0.62, 2.07], [1.12, 2.65, 2.84], [1.12, 0.05, 3.54], [3.34, 2.12, 4.33], [1.12, 4.25, 5.02], [1.12, 1.62, 5.77], [-1.11, 3.72, 6.49], [3.35, 1.08, 7.28], [1.12, 3.18, 7.98], [1.12, 0.57, 8.7], [-1.11, 2.68, 9.44], [3.35, 0.02, 10.23], [1.12, 2.15, 10.94], [-1.12, 4.15, 11.64], [3.34, 1.6, 12.36], [1.01, 1.11, 13.73], [1.12, 3.64, 14.02], [3.33, 1.51, 15.14], [-1.12, 4.1, 15.81], [1.11, 2.06, 16.57], [1.12, 4.65, 17.25], [-1.12, 2.6, 18.05], [1.12, 0.48, 18.8], [1.12, 3.1, 19.51], [3.34, 0.99, 20.22], [-1.12, 3.63, 21.0], [1.11, 1.53, 21.72], [1.11, 4.14, 22.45], [3.34, 2.02, 23.17], [-1.11, 4.68, 23.95], [1.12, 2.56, 24.67], [7.8, 0.62, 2.07], [5.57, 2.66, 2.84], [5.57, 0.06, 3.54], [7.8, 2.12, 4.32], [5.57, 4.24, 5.02], [5.57, 1.62, 5.77], [3.35, 3.72, 6.5], [7.8, 1.08, 7.26], [5.57, 3.19, 7.99], [5.57, 0.56, 8.71], [3.34, 2.67, 9.46], [7.81, 0.04, 10.18], [5.57, 2.15, 10.95], [3.34, 4.15, 11.7], [7.81, 1.65, 12.33], [5.62, 1.13, 13.74], [5.58, 3.68, 14.01], [7.8, 1.58, 15.15], [3.34, 4.08, 15.76], [5.56, 2.07, 16.55], [5.56, 4.65, 17.26], [3.34, 2.59, 18.03], [5.56, 0.48, 18.78], [5.56, 3.1, 19.5], [7.79, 0.99, 20.23], [3.34, 3.63, 21.0], [5.57, 1.52, 21.72], [5.57, 4.14, 22.45], [7.8, 2.02, 23.17], [3.34, 4.68, 23.95], [5.57, 2.56, 24.67], [5.57, 5.35, 2.08], [3.34, 7.38, 2.85], [3.34, 4.78, 3.54], [5.57, 6.85, 4.33], [3.34, 8.97, 5.02], [3.34, 6.34, 5.79], [1.12, 8.45, 6.49], [5.57, 5.8, 7.28], [3.35, 7.91, 7.98], [3.34, 5.28, 8.75], [1.12, 7.39, 9.44], [5.57, 4.72, 10.21], [3.36, 6.86, 10.99], [1.04, 8.96, 11.52], [5.62, 6.24, 12.33], [3.34, 5.67, 13.73], [4.55, 8.28, 13.71], [5.61, 6.2, 15.17], [1.02, 8.9, 15.97], [3.35, 6.81, 16.5], [3.35, 9.4, 17.28], [1.11, 7.31, 18.05], [3.34, 5.2, 18.72], [3.34, 7.82, 19.5], [5.56, 5.71, 20.21], [1.11, 8.36, 21.01], [3.34, 6.24, 21.7], [3.34, 8.87, 22.45], [5.57, 6.75, 23.17], [1.11, 9.41, 23.96], [3.34, 7.28, 24.66], [10.03, 5.35, 2.08], [7.8, 7.38, 2.84], [7.8, 4.78, 3.54], [10.03, 6.85, 4.32], [7.8, 8.97, 5.02], [7.8, 6.34, 5.78], [5.57, 8.44, 6.49], [10.03, 5.8, 7.28], [7.8, 7.91, 7.96], [7.8, 5.28, 8.72], [5.58, 7.38, 9.44], [10.03, 4.72, 10.22], [7.81, 6.85, 10.93], [5.7, 8.94, 11.56], [9.96, 6.21, 12.3], [7.82, 5.7, 13.72], [7.67, 8.32, 13.9], [9.96, 6.19, 15.17], [5.67, 8.88, 15.91], [7.8, 6.78, 16.55], [7.79, 9.41, 17.3], [5.57, 7.3, 18.06], [7.8, 5.19, 18.75], [7.8, 7.82, 19.52], [10.03, 5.71, 20.21], [5.57, 8.35, 21.01], [7.8, 6.24, 21.71], [7.8, 8.87, 22.46], [10.03, 6.75, 23.17], [5.57, 9.41, 23.96], [7.8, 7.28, 24.66], [2.1, -1.29, 13.75]], "top_of_the_easiest_route_A": [[1.11, 3.7, 0.08], [1.11, 1.07, 0.3], [-1.11, 3.19, 1.47], [3.34, 0.53, 25.36], [-1.11, 3.08, 26.03], [5.57, 3.7, 0.08], [5.57, 1.07, 0.3], [3.34, 3.19, 1.47], [7.8, 0.53, 25.36], [3.34, 3.08, 26.03], [3.34, 8.43, 0.08], [3.34, 5.8, 0.3], [1.11, 7.92, 1.47], [5.57, 5.26, 25.36], [1.11, 7.8, 26.03], [7.8, 8.43, 0.08], [7.8, 5.8, 0.3], [5.57, 7.92, 1.47], [10.03, 5.26, 25.36], [5.57, 7.8, 26.03], [3.34, 0.64, 2.06], [1.11, 2.68, 2.84], [1.11, 0.08, 3.53], [3.34, 2.16, 4.32], [1.11, 4.28, 5.03], [1.11, 1.66, 5.78], [-1.12, 3.77, 6.5], [3.34, 1.16, 7.25], [1.11, 3.25, 8.0], [1.09, 0.64, 8.7], [-1.12, 2.75, 9.47], [3.34, 0.17, 10.1], [1.13, 2.23, 11.01], [-1.14, 4.25, 11.65], [3.35, -0.38, 12.53], [1.14, 0.81, 13.76], [3.33, 2.18, 12.57], [3.35, 1.39, 15.18], [-1.11, 4.03, 15.8], [1.12, 1.98, 16.54], [1.11, 4.57, 17.29], [-1.11, 2.52, 18.04], [1.11, 0.41, 18.76], [1.12, 3.02, 19.51], [3.35, 0.95, 20.25], [-1.11, 3.58, 21.0], [1.12, 1.48, 21.71], [1.12, 4.1, 22.46], [3.34, 2.0, 23.18], [-1.11, 4.66, 23.96], [1.12, 2.54, 24.67], [7.8, 0.64, 2.06], [5.57, 2.68, 2.84], [5.57, 0.08, 3.53], [7.8, 2.16, 4.32], [5.57, 4.28, 5.03], [5.57, 1.66, 5.78], [3.34, 3.77, 6.5], [7.79, 1.15, 7.26], [5.57, 3.25, 8.0], [5.58, 0.65, 8.72], [3.33, 2.78, 9.48], [7.79, 0.12, 10.17], [5.54, 2.24, 11.02], [3.35, 4.41, 11.56], [7.79, 1.66, 12.4], [5.58, 0.91, 13.73], [5.6, 3.54, 14.1], [7.82, 1.46, 15.12], [3.34, 4.01, 15.78], [5.58, 1.98, 16.53], [5.58, 4.56, 17.25], [3.35, 2.51, 18.05], [5.58, 0.4, 18.76], [5.58, 3.03, 19.5], [7.8, 0.94, 20.23], [3.35, 3.58, 21.01], [5.58, 1.48, 21.71], [5.57, 4.1, 22.46], [7.8, 1.99, 23.17], [3.34, 4.66, 23.96], [5.57, 2.54, 24.67], [5.57, 5.36, 2.07], [3.34, 7.4, 2.84], [3.34, 4.81, 3.54], [5.57, 6.88, 4.32], [3.34, 9.02, 5.01], [3.34, 6.38, 5.77], [1.11, 8.51, 6.48], [5.57, 5.86, 7.27], [3.34, 7.98, 7.94], [3.34, 5.38, 8.7], [1.1, 7.47, 9.41], [5.59, 4.83, 10.24], [3.34, 6.94, 10.86], [0.95, 8.96, 11.55], [5.56, 6.43, 12.4], [3.32, 5.68, 13.76], [3.34, 8.12, 14.68], [5.59, 6.14, 15.15], [1.07, 8.75, 15.87], [3.34, 6.63, 16.69], [3.36, 9.33, 17.37], [1.11, 7.24, 18.08], [3.34, 5.11, 18.78], [3.34, 7.76, 19.54], [5.58, 5.65, 20.22], [1.12, 8.31, 21.02], [3.35, 6.2, 21.72], [3.34, 8.83, 22.47], [5.57, 6.72, 23.17], [1.12, 9.39, 23.96], [3.34, 7.26, 24.67], [10.02, 5.36, 2.07], [7.8, 7.4, 2.84], [7.8, 4.81, 3.54], [10.02, 6.88, 4.32], [7.8, 9.01, 5.01], [7.8, 6.38, 5.77], [5.57, 8.51, 6.48], [10.02, 5.86, 7.27], [7.79, 7.97, 7.96], [7.79, 5.35, 8.73], [5.58, 7.47, 9.43], [9.99, 4.83, 10.23], [7.8, 6.89, 10.95], [5.75, 8.94, 11.57], [10.02, 6.46, 12.39], [7.8, 5.74, 13.74], [7.82, 8.32, 14.05], [10.01, 6.14, 15.2], [5.63, 8.76, 15.85], [7.8, 6.69, 16.58], [7.8, 9.32, 17.27], [5.59, 7.23, 18.06], [7.8, 5.12, 18.76], [7.8, 7.76, 19.52], [10.02, 5.65, 20.23], [5.58, 8.31, 21.01], [7.8, 6.2, 21.71], [7.8, 8.83, 22.46], [10.03, 6.72, 23.17], [5.57, 9.38, 23.95], [7.8, 7.26, 24.67], [0.98, 3.65, 13.67]]}, "notes_on_the_results": {"doubts": ["For Au as an interstitial, or on a site beside an interstitial Mo atom, at the boundary: its highest hop along [22-1] moves 5 atoms at once, by 9.5 Å in all, in a cell only 8.9 Å wide, so its barrier may depend on that width."]}, "run_times": ["search for forms and paths on the learned potential PET-MAD, 40 runs (127 to 145 atoms): 2 to 2,758 s each on 8 vCPUs (AMD EPYC, Intel Xeon).", "search for forms and paths on the learned potential PET-MAD, 3 runs (143 to 145 atoms): 76 to 5,714 s each on 16 vCPUs (AMD EPYC).", "force constants on the learned potential PET-MAD, from which DFT's optimiser starts, 31 runs (143 to 145 atoms): 29 to 252 s each on 8 vCPUs (AMD EPYC, AMD EPYC 9755, Intel Xeon).", "r²SCAN relaxations of forms, paths and saddles in the DFT code, 45 runs (143 to 145 atoms): 15 to 234 s each on one H100.", "r²SCAN single point, with a search for lower electronic states, in the DFT code, 34 runs (127 to 145 atoms): 32 to 55 s each on one H100.", "PBEsol stresses of the perfect crystal, for its lattice, in the DFT code (1 atoms): 5 s on 16 vCPUs (AMD EPYC).", "PBEsol single point, with a search for lower electronic states, in the DFT code, 14 runs (127 to 145 atoms): 22 to 29 s each on one H100.", "RPBE stresses of the perfect crystal, for its lattice, in the DFT code (1 atoms): 4 s on 16 vCPUs (AMD EPYC).", "RPBE single point, with a search for lower electronic states, in the DFT code, 14 runs (127 to 145 atoms): 17 to 38 s each on one H100.", "r²SCAN single point, with a search for lower electronic states, in the DFT code (144 atoms): 53 s on one H200.", "r²SCAN relaxations of forms, paths and saddles in the DFT code, 5 runs (127 to 128 atoms): 432 to 1,689 s each on 8 vCPUs (AMD EPYC 9755).", "r²SCAN single point, with a search for lower electronic states, in the DFT code (128 atoms): 265 s on 16 vCPUs (AMD EPYC).", "PBEsol single point, with a search for lower electronic states, in the DFT code (128 atoms): 200 s on 16 vCPUs (AMD EPYC).", "RPBE single point, with a search for lower electronic states, in the DFT code (128 atoms): 136 s on 16 vCPUs (AMD EPYC)."]}